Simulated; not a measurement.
{"film": "amorphous Ga₂O₃", "defect": "an oxygen vacancy", "method": "Plane-wave PAW DFT in VASP 6.6.1, with the potentials In_d, Ga_d_GW, Zn, O and H, at 450 eV, in a periodic amorphous cell of about 72 metal atoms, made self-consistent at the one k-point (¼, ¼, ¼). Each run begins with a rough one in PBEsol, which in a charged cell gives a BRMIX warning, as it starts from neutral atoms. Every run is a single point at a structure that r²SCAN relaxed in our DFT code, in a cell that a learned potential had quenched. A defect's structure is a minimum from a search about one site. It needn't be the lowest there, nor its charge the stable one. The cell has one defect for about 100 O, and a uniform background cancels any charge. Its O are matched to the perfect film's by the least movement, which also names any vacant site, and a distance from the defect is from the nearest of that site and its H. r²SCAN and LAK are meta-GGAs, and HSE06 is a screened hybrid. A quadrupole coupling, as NMR sees it, is C_Q = eQV_zz/h, where V_zz is the largest principal value in size of the electric field gradient at the nucleus, with the atoms at rest and no spin. η is that tensor's asymmetry, from 0 to 1, and near 1 the sign of C_Q means little. Q is 2.85783 for ²H, −25.58 for ¹⁷O, 772 for ¹¹⁵In, 107 for ⁷¹Ga and 122 for ⁶⁷Zn, in mb (Pyykkö, Mol. Phys. 116, 1328, 2018), the last good to 8%. The cores are frozen, so their polarisation is left out. The atoms described are any H, any hydroxyl's O, the nearest metal to any H on metal and, where electrons are trapped, the nearby metal or pair of metals whose spheres gain most s electrons in r²SCAN. Beside an H, those must also match the metals that hold the electrons in our DFT code. If that leaves no O or no metal, the most changed one is added, which is that within 4 Å whose 1s level the defect moves most, up or down. In, Ga and Zn count as bonded to O within 2.65, 2.35 and 2.5 Å, and to H within 2.45, 2.2 and 2.25, and H to O within 1.3.", "film's_making": "The film is modelled by 8 cubic, periodic and stoichiometric cells of 180 atoms, with no surface and no hydrogen of their own. A learned potential cooled each from a melt, at 10 K/ps from 1,900 to 700 K, at no pressure. r²SCAN relaxed the cells to zero pressure, though a cube keeps a shear stress of about 1 GPa, and aged them: it put a vacancy (neutral, and +2) or a proton at each O, or a hydride beside each metal atom, relaxed, undid that and relaxed again, and kept any form that was over 0.04 eV lower with no O–O or metal–metal bond. A wider search can still find lower ones. A sputtered or ALD film isn't made so, and its structure may differ.", "known_errors": "Against PySCF's r²SCAN with all electrons in 11 small molecules, the gradients at In, Ga and Zn were on average 10 to 12% too small with the usual potentials, and 2 to 4% with semicore ones, which free the next s and p shells. With either they were about 4% too small at O, and 3% too large at H. In four cells of amorphous InGaZnO₄, semicore potentials raised In's by 10%, Ga's by 9% and Zn's by 4%. No value here is corrected for that. In five defects' cells with the usual potentials, a cutoff of 600 eV or four k-points moved an element's in r²SCAN by under 1% on average. No larger cell was tried, and no second code has repeated a film.", "lab_check": "Against seven measured couplings of Zn, Ga and O in crystalline oxides and hydroxides, r²SCAN's median miss was 20%, which misses our bar of 15%, LAK's 20% and HSE06's 18%. r²SCAN's were 20 to 26% too small at three Ga, 43% at the one Zn, and up to 17% too large at three O. With semicore potentials, which we tried afterwards, its median miss was 18%. We found none at In or H, or in a film.", "series": "Quadrupole couplings: oxygen vacancies in amorphous Ga₂O₃", "cell": {"name": "cell 3, site 148", "atoms_with_no_defect": "Ga72 O108", "side_Å": 12.74, "film's_density_g/cm³": 5.26}, "charge": "0", "metals_about_the_vacant_site_in_the_perfect_film": "Ga3", "atoms_within_4_Å_of_the_defect_or_described_below,_by_their_numbers_in_this_cell,_xyz_in_Å": "the vacant site: 0.00 0.00 0.00; Ga 33: -0.84 0.96 -0.75; Ga 4: 0.75 -1.05 -1.06; Ga 45: -0.16 0.44 2.18; O 82: 0.98 1.80 1.58; O 114: -1.76 -0.55 2.04; O 125: 1.14 -0.91 2.39; O 142: -1.89 -1.90 -0.96; O 133: 2.58 -0.52 -1.13; O 148: -2.24 1.69 0.57; O 124: 0.81 -0.33 -2.81; O 94: -2.03 0.63 -2.21; O 77: 0.62 -2.89 -0.93; O 95: -0.67 2.85 -1.14; O 172: 1.96 2.26 -1.27; Ga 56: -2.58 -1.80 0.82; Ga 70: 2.73 2.14 0.41; Ga 43: 2.32 0.90 -2.56; Ga 13: -2.62 -1.10 -2.42; O 139: -1.53 -3.35 1.08; O 72: 3.66 0.60 1.17; Ga 10: 2.86 -0.22 2.71; Ga 25: 3.86 -0.95 0.05", "nuclei": [{"nucleus": "¹⁷O of atom 94", "is": "the most changed O within 4 Å", "neighbours_(and_how_many_O_each_metal_has)": "Ga at 1.84 Å (4 O), Ga at 1.90 Å (5 O), Ga at 1.91 Å (3 O)", "from_the_defect_Å": 3.06, "in_the_perfect_film": "Ga at 1.85 Å (4 O), Ga at 1.85 Å (4 O), Ga at 1.93 Å (5 O)", "moved_from_there_Å": 0.04, "in_the_perfect_film_in_r²SCAN": {"C_Q_MHz": 5.87, "η": 0.28}, "C_Q_MHz": {"r²SCAN": 5.6, "LAK": 5.2, "HSE06": 5.81}, "η": {"r²SCAN": 0.2, "LAK": 0.2, "HSE06": 0.21}}, {"nucleus": "⁷¹Ga of atom 33", "is": "a metal with a share of the trapped electrons", "neighbours": "O at 1.91, 1.93 and 2.07 Å; nearest metal Ga at 2.58 Å", "from_the_defect_Å": 1.48, "in_the_perfect_film": "O at 1.81, 1.85, 1.85 and 1.94 Å; nearest metal Ga at 2.77 Å", "moved_from_there_Å": 0.37, "s_electrons_gained_in_r²SCAN": 0.12, "in_the_perfect_film_in_r²SCAN": {"C_Q_MHz": 22.3, "η": 0.86}, "C_Q_MHz": {"r²SCAN": -29.2, "LAK": -30.8, "HSE06": -30.4}, "η": {"r²SCAN": 0.77, "LAK": 0.73, "HSE06": 0.75}}, {"nucleus": "⁷¹Ga of atom 4", "is": "a metal with a share of the trapped electrons", "neighbours": "O at 1.85, 1.90 and 1.90 Å; nearest metal Ga at 2.58 Å", "from_the_defect_Å": 1.67, "in_the_perfect_film": "O at 1.80, 1.87, 1.87 and 1.88 Å; nearest metal Ga at 2.90 Å", "moved_from_there_Å": 0.25, "s_electrons_gained_in_r²SCAN": 0.06, "in_the_perfect_film_in_r²SCAN": {"C_Q_MHz": -18.9, "η": 0.64}, "C_Q_MHz": {"r²SCAN": 16.5, "LAK": 17.2, "HSE06": 17.3}, "η": {"r²SCAN": 0.8, "LAK": 0.77, "HSE06": 0.79}}], "other_atoms_within_4_Å": {"columns": "the atom (and its neighbours), its distance from the defect in Å, C_Q in MHz in the perfect film in r²SCAN, the same here in r²SCAN, LAK and HSE06, and η here in r²SCAN", "rows": ["Ga 45 (4 O, was 5 O) 2.23 -17.5 -21.7 -22.0 -22.8 0.77", "O 82 (Ga3) 2.59 5.06 5.58 5.29 5.73 0.79", "O 114 (Ga3) 2.75 5.69 6.52 6.25 6.66 0.60", "O 125 (Ga3) 2.80 6.14 5.70 5.41 5.84 0.11", "O 142 (Ga3) 2.85 4.92 4.29 4.11 4.43 0.69", "O 133 (Ga3) 2.86 4.93 5.18 4.82 5.35 0.40", "O 148 (Ga3) 2.87 4.80 5.03 4.71 5.18 0.47", "O 124 (Ga3) 2.94 4.72 5.13 4.80 5.28 0.40", "O 77 (Ga3) 3.10 5.82 5.79 5.35 6.03 0.77", "O 95 (Ga3) 3.14 5.95 5.98 5.71 6.12 0.39", "O 172 (Ga3) 3.24 6.35 6.54 6.23 6.70 0.19", "Ga 56 (5 O) 3.25 13.2 -15.3 -15.3 -15.7 0.60", "Ga 70 (5 O) 3.49 15.9 -13.3 -13.6 -13.9 0.54", "Ga 43 (5 O) 3.57 8.5 8.2 8.2 8.5 0.73", "Ga 13 (4 O) 3.74 24.2 24.0 24.0 24.8 0.55", "O 139 (Ga3) 3.84 5.23 5.37 5.00 5.56 0.59", "O 72 (Ga4) 3.89 2.34 2.49 2.40 2.54 0.80", "Ga 10 (5 O, was 4 O) 3.95 12.7 10.8 10.9 11.1 0.19", "Ga 25 (4 O) 3.98 20.2 23.1 23.3 24.2 0.55"]}, "run_times": ["r²SCAN ground state, with core levels and field gradients, in VASP, 2 runs (179 to 180 atoms): 347 to 475 s each on 16 vCPUs (AMD EPYC, Intel Xeon).", "LAK ground state, with core levels and field gradients, in VASP (179 atoms): 863 s on 16 vCPUs (Intel Xeon).", "HSE06 ground state, with core levels and field gradients, in VASP (179 atoms): 3,761 s on 16 vCPUs (Intel Xeon)."]}